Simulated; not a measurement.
{"subject": "A step of wet etching: the Si–O bond of Si(OSiH₃)₂(CH₃)–OSiH₃, attacked in water by H₃O⁺ (hydrolysis), with 3 further water molecules", "context": "The cluster is a free molecule that stands for one site of a low-k organosilicate, with no lattice to hold it. The etchant is met in acid baths. Clusters and etchants are crossed systematically, so this needn't be a workable etch, and one step's rate isn't a film's etch rate.", "cluster_smiles": "C[Si:1](O[SiH3])(O[SiH3])[O:2][SiH3]", "etchant_smiles": "[OH3+:3]", "numbered_atoms": "1 is the centre, 2 leaves it, and 3 or an atom like it attacks. Protons on N, O, S and halogens are free to move, so the names are of the starting forms.", "total_charge": 1, "method": {"search": "A learned potential (OrbMol-v2), with a correction for the solvent that we fitted to DFT, searched at random for the complexes, intermediates and saddles, with protons passing directly or by way of the other molecules. It kept only paths on which the named etchant breaks the named bond, though a water may bind the centre too, and which leave the cluster's other bonds whole. So an attack by another of the molecules, on another bond or on a capping group may be faster. Most of that search ran on a quicker network that we taught to copy the potential, which then refined the lowest. All structures are closed shells, so no path by way of radicals, or of the solid's own electrons and holes, was searched.", "structures_and_vibrations": "B3LYP-D4 in PySCF, in a C-PCM continuum of water with SMD's radii (but at least 2 Å for metals), then converged the lowest candidates, followed each saddle downhill to both its ends by relaxations in short steps, and gave the vibrations, by differences of its forces. Its basis is def2-SVP on H to F, and def2-TZVP on heavier atoms without the main groups' f functions, with diffuse functions on N, chalcogens and halogens. Every structure, vibration and energy here is from DFT or beyond. ", "energies": "Final energies are single points by PySCF, in the def2-TZVPD basis with density fitting, in SMD's continuum of water at 25 °C, with SMD18's radii for Br and I and at least 2 Å for each metal. Elements past Kr have def2's scalar-relativistic core potentials, and there is no other relativity, no spin–orbit coupling and no counterpoise correction. The second continuum is C-PCM, with 1.2 times the van der Waals radii (1.32 Å for H, and at least 2.4 Å for metals) and no surface tensions. The values in a vacuum are on the same structures. There most ions with two or more negative charges don't bind their last electrons, which only the basis holds in. CCSD(T) is a composite estimate of its basis limit in a vacuum, with ωB97M-V's solvation energy added: Hartree–Fock in quadruple zeta, MP2's correlation extrapolated from triple and quadruple zeta (both by PySCF), and Psi4's DLPNO-CCSD(T) less its local MP2 in triple zeta, with its normal cut-offs, but for a tight one on pairs and looser ones on triples. The bases are jun-cc-pV(n+d)Z for H, B to F and Al to Cl, cc-pwCVnZ for the d block, and aug-cc-pwCVnZ less its highest diffuse shell for the heavier p block, with core potentials from Cu on. The d block's outer cores and the heavier p block's d shells are correlated, and other cores are frozen. On 14 small reactions of ours, the local approximation was 0.014 eV (0.6% of their mean size) from canonical CCSD(T) on average, and at most 0.04 eV (3%), and bound every complex a little too weakly.", "charges_and_bond_orders": "Charges, Wiberg's bond orders (both in intrinsic atomic orbitals) and frontier levels are ωB97M-V's in SMD. Atoms are numbered by their lines in that point's own structure, and angles are in degrees.", "free_energies": "A free energy adds to each method's energy the zero-point and thermal terms of a rigid rotor and harmonic oscillator, with Grimme's free-rotor entropy for soft modes, at 1 mol/L. Each state is the lowest arrangement that was found for it, with no symmetry number or entropy of conformers, so values are for one bond. Changes of conformer and of hydrogen bonds, the moves of protons away from an intermediate's centre or within the reactants' and products' complexes, and a metal's uptake of water are all taken to be fast.", "barriers_and_rates": "The barrier is the largest rise in free energy along the path, from the separate reactants, their complex, or any intermediate that is reached before that rise's top. B3LYP-D4, with estimated thermal terms, judges which minima off the path are so reached. But where such a minimum seemed deep enough to raise the barrier, and its way in lay within about 30 kJ/mol of that top, ωB97M-V at 25 °C settles it for all methods. Every method's barrier is along the path that is lowest by ωB97M-V, which needn't be its own lowest. Rates are Eyring's, with no tunnelling or recrossing. The continuum is that of pure water at 25 °C at every temperature, which is a rough stand-in for a hot or concentrated bath, and its own entropy is counted in the energy. Bringing molecules together costs a gas's entropy here, so a barrier from the separate reactants probably grows too fast with temperature, by roughly 15 kJ/mol in 100 K, and these rates give no reliable activation energy."}, "known_errors": "These calculations missed their check against measurements, in every method. On 31 measured rates of molecules in water, ωB97M-V's barriers are 13 kJ/mol (17%) off on average, which is over a hundredfold in rate. It orders 49 of 53 clearly different pairs of molecules' rates rightly, but its differences are about as far off as the measured ones are large. Against 19 etch rates of Si, Ge and their compounds, each taken as one site's barrier, it's 27 kJ/mol (30%) off, and orders only 16 of 21 clear pairs rightly, so it doesn't predict selectivities. Its 22 activation energies are 30 kJ/mol (51%) too low on average. No molecule tested an oxidation, fluoride's attack on Si, or any bond of Si or Ge but Si–O, and nothing tested HfO₂, ZrO₂, a low-k film or any III–V compound but AlN. For Si–O bonds, ωB97M-V's barriers are 13 kJ/mol (19%) too high on average for four methylsiloxanes with H₃O⁺ and OH⁻, but 30 (30%) too low against six etch rates of silica. H₃O⁺ has to stay beside the bond, and one of its own few waters attacks, so its barrier is probably higher than in a bath. Water's own path also runs in such a bath, so a barrier above water's doesn't mean that this etchant slows the step. In our own tests, three new searches in place of the one, with an earlier and less thorough way of following them up, moved 102 barriers by 4 kJ/mol (6%) on average, 13 of them by over 10, and by at most 26. Converging and vibrating the structures again in a triple-zeta basis on every atom moved 21 smaller cases' barriers by 1.2 kJ/mol (1.4%) on average, and by at most 4. The forces leave out the grid's response. Adding it, on a finer grid, moved 34 structures' free energies by 0.3 kJ/mol on average (0.4% of a typical barrier), and by at most 3.", "separate_reactants": {"about": "The zero of every level is the cluster alone at 1 mol/L, and the etchant together with its waters at 1 mol/L, each in the continuum.", "cluster": {"centre": "Si2", "centre's_charge": 1.84, "centre's_neighbours": [{"atoms": "Si2–O7", "group": "O(Si), which leaves", "length_ang": 1.637, "bond_order": 0.72, "charge": -1.01, "hydrogen_bonds_accepted": 0}, {"atoms": "Si2–C1", "group": "CH₃", "length_ang": 1.834, "bond_order": 0.82, "charge": -0.93, "angle_from_the_leaving_atom": 111}, {"atoms": "Si2–O3", "group": "O(Si)", "length_ang": 1.637, "bond_order": 0.72, "charge": -1.01, "hydrogen_bonds_accepted": 0, "angle_from_the_leaving_atom": 108}, {"atoms": "Si2–O5", "group": "O(Si)", "length_ang": 1.637, "bond_order": 0.72, "charge": -1.01, "hydrogen_bonds_accepted": 0, "angle_from_the_leaving_atom": 108}], "highest_filled_eV": -10.901, "lowest_empty_eV": 0.839}, "etchant_with_its_waters": {"molecules": "H₃O⁺ + 3 H₂O", "highest_filled_eV": -12.24, "imaginary_modes_counted_as_real_per_cm": ["30i"]}}, "mechanism": "associative: the centre takes a new group, and the bond breaks afterwards", "lowest_path_found": [{"point": "the reactants' complex", "molecules": "Si₄CH₁₂O₃ + H₃O⁺ + 3 H₂O", "energy_without_thermal_terms_by_ωB97M-V_kJ_per_mol": -32.4, "centre": "Si2", "centre's_charge": 1.82, "centre's_neighbours": [{"atoms": "Si2–O7", "group": "O(Si), which leaves", "length_ang": 1.642, "bond_order": 0.72, "charge": -1.0, "hydrogen_bonds_accepted": 1}, {"atoms": "Si2–C1", "group": "CH₃", "length_ang": 1.835, "bond_order": 0.82, "charge": -0.94, "angle_from_the_leaving_atom": 112}, {"atoms": "Si2–O3", "group": "O(Si)", "length_ang": 1.642, "bond_order": 0.72, "charge": -1.0, "hydrogen_bonds_accepted": 1, "angle_from_the_leaving_atom": 107}, {"atoms": "Si2–O5", "group": "O(Si)", "length_ang": 1.642, "bond_order": 0.72, "charge": -1.0, "hydrogen_bonds_accepted": 1, "angle_from_the_leaving_atom": 107}]}, {"point": "saddle 1", "what": "Between the two ends of its descents, Si2–O11 forms and H32 moves from O12 to O7.", "unstable_mode_per_cm": "489i", "that_mode_mostly_changes": ["O12–H32", "O7–H32"], "free_energy_at_25_C_kJ_per_mol": {"ωB97M-V": 96.2, "PBE0-D3(BJ)": 96.9, "r²SCAN-D4": 95.1, "LC-ωPBE-D3(BJ)": 94.9, "CCSD(T)": 105.0, "ωB97M-V in C-PCM": 99.9}, "energy_without_thermal_terms_by_ωB97M-V_kJ_per_mol": 30.0, "centre": "Si2", "centre's_charge": 1.77, "centre's_neighbours": [{"atoms": "Si2–O7", "group": "OH(Si), which leaves", "length_ang": 1.827, "bond_order": 0.46, "charge": -0.89, "hydrogen_bonds_accepted": 0}, {"atoms": "Si2–C1", "group": "CH₃", "length_ang": 1.849, "bond_order": 0.83, "charge": -0.9, "angle_from_the_leaving_atom": 97}, {"atoms": "Si2–O3", "group": "O(Si)", "length_ang": 1.651, "bond_order": 0.71, "charge": -1.0, "hydrogen_bonds_accepted": 1, "angle_from_the_leaving_atom": 94}, {"atoms": "Si2–O5", "group": "O(Si)", "length_ang": 1.641, "bond_order": 0.72, "charge": -0.99, "hydrogen_bonds_accepted": 0, "angle_from_the_leaving_atom": 90}, {"atoms": "Si2–O11", "group": "OH₂", "length_ang": 2.059, "bond_order": 0.31, "charge": -0.7, "hydrogen_bonds_accepted": 0, "angle_from_the_leaving_atom": 173}], "other_changing_bonds": [{"atoms": "O7–H32", "length_ang": 1.178, "bond_order": 0.44}, {"atoms": "O12–H32", "length_ang": 1.243, "bond_order": 0.39}]}, {"point": "intermediate 1", "what": "an adduct", "molecules": "Si₄CH₁₅O₄⁺ + 3 H₂O", "free_energy_at_25_C_kJ_per_mol": {"ωB97M-V": 82.2, "PBE0-D3(BJ)": 86.0, "r²SCAN-D4": 87.4, "LC-ωPBE-D3(BJ)": 82.7, "CCSD(T)": 89.2, "ωB97M-V in C-PCM": 86.1}, "energy_without_thermal_terms_by_ωB97M-V_kJ_per_mol": 18.1, "note": "It's the same molecule as intermediate 2, but for its conformer and any protons away from the centre, with a like group named as the one that leaves. So no saddle need be crossed between them.", "centre": "Si2", "centre's_charge": 1.79, "centre's_neighbours": [{"atoms": "Si2–O7", "group": "OH(Si), which leaves", "length_ang": 2.104, "bond_order": 0.27, "charge": -0.85, "hydrogen_bonds_accepted": 0}, {"atoms": "Si2–C1", "group": "CH₃", "length_ang": 1.847, "bond_order": 0.83, "charge": -0.91, "angle_from_the_leaving_atom": 87}, {"atoms": "Si2–O3", "group": "O(Si)", "length_ang": 1.641, "bond_order": 0.71, "charge": -1.0, "hydrogen_bonds_accepted": 0, "angle_from_the_leaving_atom": 83}, {"atoms": "Si2–O5", "group": "O(Si)", "length_ang": 1.635, "bond_order": 0.74, "charge": -1.0, "hydrogen_bonds_accepted": 0, "angle_from_the_leaving_atom": 87}, {"atoms": "Si2–O10", "group": "OH₂", "length_ang": 1.822, "bond_order": 0.47, "charge": -0.71, "hydrogen_bonds_accepted": 0, "angle_from_the_leaving_atom": 176}]}, {"point": "saddle 2", "what": "Between the two ends of its descents, Si2–O7 breaks.", "unstable_mode_per_cm": "69i", "that_mode_mostly_changes": ["Si2–O7"], "free_energy_at_25_C_kJ_per_mol": {"ωB97M-V": 88.5, "PBE0-D3(BJ)": 92.8, "r²SCAN-D4": 93.2, "LC-ωPBE-D3(BJ)": 89.7, "CCSD(T)": 95.2, "ωB97M-V in C-PCM": 90.1}, "energy_without_thermal_terms_by_ωB97M-V_kJ_per_mol": 20.9, "centre": "Si2", "centre's_charge": 1.8, "centre's_neighbours": [{"atoms": "Si2–O7", "group": "OH(Si), which leaves", "length_ang": 2.19, "bond_order": 0.23, "charge": -0.85, "hydrogen_bonds_accepted": 0}, {"atoms": "Si2–C1", "group": "CH₃", "length_ang": 1.846, "bond_order": 0.83, "charge": -0.91, "angle_from_the_leaving_atom": 86}, {"atoms": "Si2–O3", "group": "O(Si)", "length_ang": 1.637, "bond_order": 0.72, "charge": -1.0, "hydrogen_bonds_accepted": 0, "angle_from_the_leaving_atom": 82}, {"atoms": "Si2–O5", "group": "O(Si)", "length_ang": 1.63, "bond_order": 0.75, "charge": -1.0, "hydrogen_bonds_accepted": 0, "angle_from_the_leaving_atom": 85}, {"atoms": "Si2–O10", "group": "OH₂", "length_ang": 1.806, "bond_order": 0.48, "charge": -0.72, "hydrogen_bonds_accepted": 0, "angle_from_the_leaving_atom": 174}]}, {"point": "the products' complex", "molecules": "Si₃CH₁₀O₃ + SiH₄O + H₃O⁺ + 2 H₂O", "energy_without_thermal_terms_by_ωB97M-V_kJ_per_mol": -13.1, "centre": "Si2", "centre's_charge": 1.84, "centre's_neighbours": [{"atoms": "Si2–O7", "group": "OH(Si), which leaves", "length_ang": 3.714, "bond_order": 0, "charge": -0.86, "hydrogen_bonds_accepted": 1}, {"atoms": "Si2–C1", "group": "CH₃", "length_ang": 1.835, "bond_order": 0.82, "charge": -0.94}, {"atoms": "Si2–O3", "group": "O(Si)", "length_ang": 1.65, "bond_order": 0.7, "charge": -0.99, "hydrogen_bonds_accepted": 1}, {"atoms": "Si2–O5", "group": "O(Si)", "length_ang": 1.642, "bond_order": 0.71, "charge": -1.0, "hydrogen_bonds_accepted": 1}, {"atoms": "Si2–O11", "group": "OH", "length_ang": 1.647, "bond_order": 0.74, "charge": -0.87, "hydrogen_bonds_accepted": 1}]}], "barrier": {"range_over_the_methods_kJ_per_mol": 10.1, "that_range_as_percent_of_ωB97M-V's_barrier": 10, "by_ωB97M-V_it_runs": "from the separate reactants to saddle 1", "its_parts_by_ωB97M-V_kJ_per_mol": {"energy_in_a_vacuum": -5.3, "the_continuum": 35.2, "zero_point_energy": 4.8, "thermal_enthalpy": -3.7, "minus_T_times_entropy": 65.2}, "the_same_rise_by_the_structures'_B3LYP-D4_kJ_per_mol": 104.1}, "rates": [{"celsius": 25, "barrier_by_ωB97M-V_kJ_per_mol": 96.2, "log10_of_the_rate_per_second_with_1_mol_per_L_of_etchant": {"ωB97M-V": -4.1, "PBE0-D3(BJ)": -4.2, "r²SCAN-D4": -3.9, "LC-ωPBE-D3(BJ)": -3.8, "CCSD(T)": -5.6, "ωB97M-V in C-PCM": -4.7}, "log10_of_the_dilute_rate_constant_from_the_separate_reactants_by_ωB97M-V_L_per_mol_s": -4.1}, {"celsius": 80, "barrier_by_ωB97M-V_kJ_per_mol": 107.5, "log10_of_the_rate_per_second_with_1_mol_per_L_of_etchant": {"ωB97M-V": -3.0, "PBE0-D3(BJ)": -3.1, "r²SCAN-D4": -2.9, "LC-ωPBE-D3(BJ)": -2.8, "CCSD(T)": -4.3, "ωB97M-V in C-PCM": -3.6}}, {"celsius": 160, "barrier_by_ωB97M-V_kJ_per_mol": 123.7, "log10_of_the_rate_per_second_with_1_mol_per_L_of_etchant": {"ωB97M-V": -2.0, "PBE0-D3(BJ)": -2.0, "r²SCAN-D4": -1.8, "LC-ωPBE-D3(BJ)": -1.8, "CCSD(T)": -3.0, "ωB97M-V in C-PCM": -2.4}}], "another_path": {"mechanism": "associative: the centre takes a new group, and the bond breaks afterwards", "points": ["the reactants' complex", {"point": "saddle 3", "what": "Between the two ends of its descents, Si2–O11 forms and H31 moves from O12 to O3.", "unstable_mode_per_cm": "461i", "that_mode_mostly_changes": ["O12–H31", "O3–H31"], "free_energy_at_25_C_kJ_per_mol": {"ωB97M-V": 99.2, "PBE0-D3(BJ)": 100.3, "r²SCAN-D4": 98.1, "LC-ωPBE-D3(BJ)": 98.0, "CCSD(T)": 108.3, "ωB97M-V in C-PCM": 102.0}, "energy_without_thermal_terms_by_ωB97M-V_kJ_per_mol": 31.0, "centre": "Si2", "centre's_charge": 1.77, "centre's_neighbours": [{"atoms": "Si2–O7", "group": "O(Si), which leaves", "length_ang": 1.64, "bond_order": 0.72, "charge": -0.99, "hydrogen_bonds_accepted": 0}, {"atoms": "Si2–C1", "group": "CH₃", "length_ang": 1.849, "bond_order": 0.83, "charge": -0.91, "angle_from_the_leaving_atom": 124}, {"atoms": "Si2–O3", "group": "OH(Si)", "length_ang": 1.827, "bond_order": 0.46, "charge": -0.89, "hydrogen_bonds_accepted": 0, "angle_from_the_leaving_atom": 90}, {"atoms": "Si2–O5", "group": "O(Si)", "length_ang": 1.65, "bond_order": 0.71, "charge": -1.0, "hydrogen_bonds_accepted": 1, "angle_from_the_leaving_atom": 117}, {"atoms": "Si2–O11", "group": "OH₂", "length_ang": 2.073, "bond_order": 0.31, "charge": -0.7, "hydrogen_bonds_accepted": 0, "angle_from_the_leaving_atom": 85}], "other_changing_bonds": [{"atoms": "O3–H31", "length_ang": 1.172, "bond_order": 0.45}, {"atoms": "O12–H31", "length_ang": 1.249, "bond_order": 0.38}]}, {"point": "intermediate 2", "what": "an adduct", "molecules": "Si₄CH₁₅O₄⁺ + 3 H₂O", "free_energy_at_25_C_kJ_per_mol": {"ωB97M-V": 82.7, "PBE0-D3(BJ)": 86.4, "r²SCAN-D4": 87.7, "LC-ωPBE-D3(BJ)": 83.1, "CCSD(T)": 89.9, "ωB97M-V in C-PCM": 86.7}, "energy_without_thermal_terms_by_ωB97M-V_kJ_per_mol": 17.6, "note": "It's the same molecule as intermediate 1, but for its conformer and any protons away from the centre, with a like group named as the one that leaves. So no saddle need be crossed between them.", "centre": "Si2", "centre's_charge": 1.79, "centre's_neighbours": [{"atoms": "Si2–O7", "group": "O(Si), which leaves", "length_ang": 1.639, "bond_order": 0.71, "charge": -1.0, "hydrogen_bonds_accepted": 0}, {"atoms": "Si2–C1", "group": "CH₃", "length_ang": 1.846, "bond_order": 0.83, "charge": -0.91, "angle_from_the_leaving_atom": 119}, {"atoms": "Si2–O3", "group": "O(Si)", "length_ang": 1.634, "bond_order": 0.74, "charge": -1.0, "hydrogen_bonds_accepted": 0, "angle_from_the_leaving_atom": 116}, {"atoms": "Si2–O5", "group": "OH(Si)", "length_ang": 2.147, "bond_order": 0.25, "charge": -0.85, "hydrogen_bonds_accepted": 0, "angle_from_the_leaving_atom": 82}, {"atoms": "Si2–O12", "group": "OH₂", "length_ang": 1.81, "bond_order": 0.48, "charge": -0.71, "hydrogen_bonds_accepted": 0, "angle_from_the_leaving_atom": 97}], "imaginary_modes_counted_as_real_per_cm": ["34i"]}, "intermediate 1", "saddle 2", "the products' complex"], "barrier_at_25_C_kJ_per_mol": {"ωB97M-V": 99.2, "PBE0-D3(BJ)": 100.3, "r²SCAN-D4": 98.1, "LC-ωPBE-D3(BJ)": 98.0, "CCSD(T)": 108.3, "ωB97M-V in C-PCM": 102.0}}, "net_reaction": {"about": "That bond's reaction with the neutral reagent, between separate molecules in the continuum with no explicit water, each at 1 mol/L but for water, which is pure. Against eight measured equilibria, ωB97M-V's net reactions are 28 kJ/mol (109%) too favourable for the four in which HF replaces a borate's OH, and 6 (47%) off on average for the rest.", "smiles": "C[Si](O[SiH3])(O[SiH3])O[SiH3] + O >> C[Si](O)(O[SiH3])O[SiH3] + O[SiH3]", "free_energy_at_25_C_kJ_per_mol": {"ωB97M-V": 5.2, "PBE0-D3(BJ)": 6.6, "r²SCAN-D4": 4.5, "LC-ωPBE-D3(BJ)": 8.6, "CCSD(T)": 7.1, "ωB97M-V in C-PCM": 5.9}, "energy_without_thermal_terms_by_ωB97M-V_kJ_per_mol": 21.3}, "other_saddles_or_held_points": {"about": "These are the structures' own B3LYP-D4 energies, with no thermal terms, above the reactants' complex. None is on the paths above.", "list": [{"between": ["the reactants' complex", "the products' complex"], "is_a_saddle": true, "energy_kJ_per_mol": 89.5, "changing_bonds_ang": ["Si–O 1.89", "Si–O 1.99", "O–H 1.18", "O–H 1.25"]}]}, "starts_in_the_search": 10252, "series": ["Si(OSiH₃)₂R–OSiH₃, in which what changes is the group R on the centre", "Si–OSiH₃, with OSiH₃ or CH₃ on the centre, in which what changes is the number of CH₃ groups on the centre", "Si(OSiH₃)₂(CH₃)–OSiH₃ with each etchant"], "structures_ang": {"the separate cluster": ["C -0.436 2.514 -1.015", "Si -0.142 0.832 -0.345", "O -1.552 0.116 0.077", "Si -2.288 -0.923 1.121", "O 0.814 0.897 0.982", "Si 1.932 0.108 1.898", "O 0.594 -0.116 -1.459", "Si 0.783 -1.652 -2.021", "H 0.515 2.979 -1.320", "H -0.908 3.155 -0.255", "H -1.099 2.469 -1.893", "H -1.984 -0.538 2.520", "H -1.806 -2.304 0.877", "H -3.748 -0.852 0.884", "H 2.375 1.025 2.972", "H 1.325 -1.108 2.493", "H 3.090 -0.284 1.059", "H -0.543 -2.267 -2.273", "H 1.557 -1.586 -3.281", "H 1.519 -2.465 -1.022"], "the reactants' complex": ["C -2.164 -2.025 -0.478", "Si -0.845 -0.785 -0.177", "O -0.049 -1.057 1.233", "Si 0.652 -2.318 2.063", "O -1.438 0.744 -0.094", "Si -2.654 1.582 0.674", "O 0.288 -0.785 -1.366", "Si 0.368 -0.723 -3.028", "O 2.146 1.986 0.417", "O 0.426 2.475 -1.427", "O 0.589 1.498 2.400", "O 2.875 -0.407 -0.170", "H -2.920 -1.990 0.322", "H -1.740 -3.042 -0.511", "H -2.667 -1.829 -1.439", "H 1.351 -3.209 1.109", "H 1.607 -1.727 3.024", "H -0.401 -3.072 2.781", "H -2.805 1.076 2.058", "H -2.264 3.008 0.677", "H -3.919 1.396 -0.073", "H 1.682 -0.146 -3.380", "H 0.247 -2.096 -3.567", "H -0.733 0.122 -3.544", "H 1.497 2.245 -0.334", "H 1.567 1.843 1.252", "H 2.512 1.059 0.172", "H 0.304 0.593 2.160", "H 0.124 3.396 -1.483", "H -0.337 1.969 -1.080", "H 1.025 1.414 3.262", "H 3.602 -0.490 -0.806", "H 2.073 -0.705 -0.646"], "saddle 1": ["C -0.370 -1.934 -0.291", "Si -0.103 -0.106 -0.214", "O -0.904 0.730 0.964", "Si -0.688 2.148 1.790", "O 0.650 0.717 -1.417", "Si 0.452 1.778 -2.664", "O 1.465 -0.147 0.724", "Si 2.947 0.466 0.206", "O -2.068 -1.358 -3.447", "O -1.333 -1.288 3.136", "O -1.823 0.170 -1.311", "O 1.293 -1.221 2.886", "H -0.190 -2.284 -1.321", "H -1.408 -2.189 -0.033", "H 0.309 -2.477 0.380", "H 0.080 1.893 3.031", "H -2.025 2.681 2.130", "H 0.049 3.112 0.939", "H 1.805 2.238 -3.052", "H -0.367 2.934 -2.232", "H -0.195 1.106 -3.815", "H 3.879 0.159 1.315", "H 3.386 -0.215 -1.029", "H 2.863 1.927 0.009", "H -1.673 -0.892 -4.202", "H -1.517 -2.150 -3.334", "H 0.306 -1.303 3.070", "H -1.948 -0.421 -2.114", "H -1.565 -0.727 2.373", "H -1.735 -2.151 2.947", "H -2.635 0.105 -0.783", "H 1.408 -0.660 1.782", "H 1.654 -0.642 3.578"], "intermediate 1": ["C -0.152 -1.845 -1.314", "Si -0.203 -0.310 -0.288", "O 1.070 0.725 -0.328", "Si 1.593 2.241 -0.700", "O -1.267 -0.110 0.938", "Si -1.332 0.066 2.574", "O 1.010 -1.327 1.098", "Si 2.595 -0.910 1.461", "O -0.549 0.922 -3.872", "O -1.282 0.640 -1.406", "O -2.386 2.805 -0.505", "O 0.089 -3.621 1.896", "H -0.641 -2.670 -0.772", "H -0.663 -1.714 -2.278", "H 0.890 -2.144 -1.499", "H 1.525 2.456 -2.166", "H 0.748 3.250 -0.016", "H 2.993 2.355 -0.238", "H -1.330 -1.259 3.238", "H -2.598 0.769 2.888", "H -0.184 0.868 3.058", "H 3.427 -0.920 0.239", "H 2.627 0.418 2.106", "H 3.079 -1.943 2.407", "H 0.662 -2.227 1.409", "H 0.136 1.608 -3.930", "H -1.253 1.218 -4.472", "H -1.728 1.483 -1.054", "H -1.029 0.765 -2.381", "H -1.745 3.300 0.032", "H -3.123 2.617 0.097", "H -0.565 -3.469 2.599", "H -0.414 -4.035 1.176"], "saddle 2": ["C -0.604 -1.435 -1.240", "Si -0.128 0.043 -0.241", "O 1.357 0.691 -0.469", "Si 2.136 2.126 -0.717", "O -0.922 0.396 1.138", "Si -0.772 0.368 2.779", "O 1.023 -1.360 0.984", "Si 2.690 -1.314 1.129", "O -0.577 1.577 -3.682", "O -0.993 1.343 -1.148", "O -3.445 1.896 -0.587", "O -0.250 -3.495 1.805", "H -1.117 -2.173 -0.605", "H -1.271 -1.165 -2.071", "H 0.296 -1.918 -1.650", "H 3.583 1.875 -0.542", "H 1.872 2.613 -2.092", "H 1.672 3.133 0.266", "H -1.029 -0.994 3.304", "H -1.788 1.300 3.319", "H 0.580 0.816 3.186", "H 3.338 -1.479 -0.190", "H 3.097 -0.036 1.748", "H 3.068 -2.443 2.013", "H 0.537 -2.187 1.292", "H -0.609 0.721 -4.138", "H 0.327 1.904 -3.826", "H -1.967 1.547 -0.921", "H -0.849 1.428 -2.153", "H -3.543 2.125 0.352", "H -4.030 1.131 -0.718", "H -0.814 -3.240 2.554", "H -0.870 -3.795 1.121"], "the products' complex": ["C 2.171 -2.323 0.603", "Si 1.048 -0.899 0.321", "O -0.508 -1.398 0.095", "Si -1.589 -2.441 0.828", "O 1.022 0.149 1.585", "Si 2.073 1.042 2.518", "O -1.793 0.088 -1.858", "Si -1.541 -0.082 -3.499", "O 0.844 2.718 -0.772", "O -1.667 1.085 1.919", "O 1.474 0.038 -0.965", "O -1.622 2.221 -0.377", "H 2.197 -2.978 -0.283", "H 3.196 -1.975 0.807", "H 1.830 -2.919 1.464", "H -2.942 -2.011 0.422", "H -1.321 -3.820 0.360", "H -1.424 -2.360 2.296", "H 3.170 1.560 1.670", "H 1.291 2.154 3.100", "H 2.622 0.182 3.590", "H -0.088 -0.122 -3.794", "H -2.169 1.103 -4.120", "H -2.178 -1.327 -3.990", "H 1.175 1.807 -0.951", "H 1.017 3.227 -1.580", "H -1.675 1.825 0.571", "H -0.761 0.718 1.966", "H -1.749 1.676 2.685", "H 1.632 -0.357 -1.837", "H -1.328 -0.518 -1.237", "H -1.773 1.441 -1.004", "H -0.636 2.495 -0.533"], "saddle 3": ["C 0.526 1.963 1.084", "Si -0.049 0.327 0.444", "O 1.600 -0.451 0.330", "Si 2.084 -1.873 1.096", "O -0.345 0.185 -1.174", "Si -0.455 -1.054 -2.267", "O -0.557 -0.903 1.401", "Si -1.595 -1.358 2.599", "O -3.796 -0.430 -0.596", "O 1.417 2.158 -2.495", "O -1.983 1.048 0.640", "O 3.146 0.689 -1.142", "H 0.316 2.018 2.165", "H 0.002 2.800 0.600", "H 1.607 2.094 0.940", "H 3.503 -2.037 0.708", "H 1.289 -3.018 0.607", "H 1.971 -1.731 2.562", "H -1.325 -0.598 -3.374", "H 0.893 -1.382 -2.790", "H -1.037 -2.249 -1.613", "H -1.689 -0.295 3.628", "H -2.937 -1.632 2.036", "H -1.045 -2.593 3.201", "H -3.848 -0.304 -1.556", "H -3.613 -1.376 -0.478", "H -2.671 0.507 0.147", "H 1.385 3.099 -2.261", "H 0.604 1.774 -2.118", "H -2.114 1.966 0.354", "H 2.370 0.097 -0.362", "H 3.764 1.238 -0.630", "H 2.582 1.321 -1.687"], "intermediate 2": ["C -1.318 -1.801 -0.015", "Si -0.227 -0.328 -0.231", "O 1.286 -0.442 -0.838", "Si 2.863 -0.242 -0.402", "O 0.659 -0.879 1.646", "Si 0.523 0.024 3.051", "O -0.575 1.046 0.592", "Si -0.993 2.635 0.476", "O -3.401 0.641 -2.151", "O 0.468 1.898 -3.231", "O 1.510 -3.339 1.772", "O -0.878 0.192 -1.837", "H -0.713 -2.721 -0.054", "H -2.086 -1.861 -0.799", "H -1.811 -1.771 0.968", "H 3.005 0.898 0.533", "H 3.387 -1.476 0.229", "H 3.623 0.035 -1.643", "H 1.188 -0.764 4.116", "H 1.213 1.319 2.880", "H -0.898 0.234 3.400", "H -0.927 3.214 1.836", "H -2.371 2.756 -0.059", "H -0.051 3.343 -0.425", "H 0.962 -3.899 1.199", "H -3.941 -0.150 -1.993", "H -3.706 1.289 -1.494", "H 1.286 1.522 -3.593", "H 0.760 2.627 -2.659", "H 2.397 -3.376 1.377", "H 0.983 -1.834 1.711", "H -1.875 0.357 -1.962", "H -0.342 0.853 -2.397"]}, "run_times": ["search by a learned potential (OrbMol-v2) plus a model of solvation (33 atoms): 893 s on 32 vCPUs (AMD EPYC).", "convergence of saddles, with the descents to their ends, by B3LYP-D4 in C-PCM water, in PySCF, 4 runs (33 atoms): 791 to 1,481 s each on 16 vCPUs (AMD EPYC, Intel Xeon).", "relaxation of the lowest candidates by B3LYP-D4 in C-PCM water, in PySCF, 5 runs (33 atoms): 197 to 635 s each on 16 vCPUs (AMD EPYC, Intel Xeon).", "vibrations by B3LYP-D4 in C-PCM water, in PySCF, 7 runs (33 atoms): 774 to 1,231 s each on 32 vCPUs (AMD EPYC, Intel Xeon).", "def2-TZVPD single points in PySCF, in four functionals in SMD water, and in ωB97M-V also in C-PCM and a vacuum, 9 runs (33 atoms): 599 to 768 s each on 8 vCPUs (AMD EPYC, Intel Xeon).", "search by a learned potential (OrbMol-v2) plus a model of solvation, 4 runs (13 to 20 atoms): 116 to 353 s each on 16 vCPUs (AMD EPYC, Intel Xeon).", "relaxation of the lowest candidates by B3LYP-D4 in C-PCM water, in PySCF, 2 runs (17 to 20 atoms): 146 to 205 s each on 8 vCPUs (AMD EPYC).", "vibrations by B3LYP-D4 in C-PCM water, in PySCF, 2 runs (17 to 20 atoms): 178 to 328 s each on 16 vCPUs (AMD EPYC).", "relaxation of the lowest candidates by B3LYP-D4 in C-PCM water, in PySCF, 3 runs (3 to 13 atoms): 17 to 107 s each on 4 vCPUs (AMD EPYC).", "vibrations by B3LYP-D4 in C-PCM water, in PySCF, 3 runs (3 to 13 atoms): 7 to 149 s each on 4 vCPUs (AMD EPYC, Intel Xeon).", "search by a learned potential (OrbMol-v2) plus a model of solvation, 2 runs (3 to 6 atoms): 10 to 18 s each on 4 vCPUs (AMD EPYC).", "def2-TZVPD single points in PySCF, in four functionals in SMD water, and in ωB97M-V also in C-PCM and a vacuum, 5 runs (3 to 20 atoms): 18 to 327 s each on 4 vCPUs (AMD EPYC)."]}